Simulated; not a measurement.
{"material": "amorphous Sc₀.₇Si₀.₃O₁N₀.₄₃ on GaN", "family": "amorphous insulators on GaN and silicon carbide", "design": {"channel": "GaN", "host": "Sc", "guest": "Si", "share": 0.3, "nitrogen": 0.3}, "what": "one periodic stack of amorphous Sc₀.₇Si₀.₃O₁N₀.₄₃ and GaN(0001), with two interfaces", "formula": "Ga120Sc35H18N143O57Si15", "method": "Quenched from the melt with the learned potential PET-MAD, and partly relaxed in r²SCAN with the channel's inner planes held. The barriers use this stack's line-up, HSE06 edges for the channel, and dielectric-dependent PBE0 edges for the vibrating glass. The channel is two mirrored halves, whose backs are capped with hydrogen and face each other across a gap.", "check_against_measurements": {"summary": "Barriers for holes were compared with 18 photoemission values from three groups, mostly of simple oxides on GaN. A change of insulator within one group's values was 0.63 eV off, against 1.03 eV for predicting no change, but among the metal oxides alone it was hardly better than predicting no change. Barriers for electrons failed the same check (1.6 eV off, no better than no change), and oxynitrides, the interface's own dipole and the other properties are unchecked.", "properties": {"barrier for holes": {"bar": "missed, with an error in a change of 0.63 eV, where 0.5 was allowed and predicting no change gives 1.03", "least_change_taken_as_resolved": "0.65 eV"}}, "failed": {"barrier for electrons": "an error in a change of 1.63 eV, against a bar of 0.50 and 1.60 for predicting no change"}}, "known_limit": "Against 12 measured cases on GaN and SiC, ten of this method's conduction edges were within about 0.8 eV, as often high as low. MgO's was about 3 eV too low, and that of an oxide of Al and Ti 1.5 eV too high. So a change in the barrier for electrons between insulators was no better than predicting none.", "caveats": ["By our own rule, a cell is partly crystallised if its cations' strongest Bragg peak is over half a perfect crystal's. Glassy ones have 0.15 to 0.4 of it, and some lie between.", "The hybrid's gaps of these glasses can miss those of real films by about 2 eV either way. Silica's is 9.9 eV against a measured 8.9 (Afanas'ev and Stesmans, 2000), and MgO's barriers on GaN are 2.3 eV for holes and 0.1 for electrons, against a measured 1.2 and 2.8 (Supardan and colleagues, 2019)."], "quench_ps": 13.8, "partly_crystallised": false, "strongest_bragg_peak_of_the_cations": 0.161, "barriers_ev": {"electrons": 1.351, "holes": 0.345}, "r2scan_gap_at_one_k_point_ev": 1.826, "largest_force_left_ev_angstrom": 0.09, "structure_from_learned_potential": {"lattice_angstrom": [[9.567, 5.524, 0.0], [-9.567, 5.524, 0.0], [0.0, 0.0, 46.153]], "sites_fractional": [["Ga", 0.9983, 0.501, 0.6067], ["Ga", 0.1688, 0.8359, 0.6077], ["Ga", 0.0011, 0.0012, 0.6085], ["Ga", 0.1625, 0.3308, 0.6066], ["Ga", 0.3329, 0.6563, 0.6091], ["Ga", 0.3347, 0.1694, 0.6046], ["Ga", 0.5025, 0.4967, 0.6091], ["Ga", 0.6605, 0.8346, 0.6121], ["Ga", 0.501, 0.0034, 0.6075], ["Ga", 0.6685, 0.3343, 0.6063], ["Ga", 0.8343, 0.6721, 0.6095], ["Ga", 0.8281, 0.1663, 0.6046], ["N", 0.17, 0.6663, 0.5952], ["N", 0.3329, 1.0, 0.5934], ["N", 0.1659, 0.1677, 0.5934], ["N", 0.3348, 0.4944, 0.5942], ["N", 0.4947, 0.8303, 0.5952], ["N", 0.5031, 0.3358, 0.5924], ["N", 0.6656, 0.6699, 0.5964], ["N", 0.8296, 0.9965, 0.5952], ["N", 0.6626, 0.1676, 0.5918], ["N", 0.8338, 0.505, 0.5942], ["N", 0.0007, 0.8327, 0.5941], ["N", 0.9983, 0.3346, 0.593], ["Ga", 0.1679, 0.667, 0.552], ["Ga", 0.3335, 0.9996, 0.5512], ["Ga", 0.1661, 0.1666, 0.5512], ["Ga", 0.3342, 0.4995, 0.5517], ["Ga", 0.4997, 0.8328, 0.5524], ["Ga", 0.5008, 0.3345, 0.5509], ["Ga", 0.6666, 0.6675, 0.5529], ["Ga", 0.8324, 0.9981, 0.5523], ["Ga", 0.6655, 0.1668, 0.5505], ["Ga", 0.8333, 0.5012, 0.5517], ["Ga", 0.9999, 0.8329, 0.5519], ["Ga", 1.0, 0.3338, 0.5509], ["N", 0.0, 0.5, 0.5378], ["N", 0.1667, 0.8333, 0.5378], ["N", 0.0, 0.0, 0.5378], ["N", 0.1667, 0.3333, 0.5378], ["N", 0.3333, 0.6667, 0.5378], ["N", 0.3333, 0.1667, 0.5378], ["N", 0.5, 0.5, 0.5378], ["N", 0.6667, 0.8333, 0.5378], ["N", 0.5, 0.0, 0.5378], ["N", 0.6667, 0.3333, 0.5378], ["N", 0.8333, 0.6667, 0.5378], ["N", 0.8333, 0.1667, 0.5378], ["Ga", 0.0, 0.5, 0.4954], ["Ga", 0.1667, 0.8333, 0.4954], ["Ga", 0.0, 0.0, 0.4954], ["Ga", 0.1667, 0.3333, 0.4954], ["Ga", 0.3333, 0.6667, 0.4954], ["Ga", 0.3333, 0.1667, 0.4954], ["Ga", 0.5, 0.5, 0.4954], ["Ga", 0.6667, 0.8333, 0.4954], ["Ga", 0.5, 0.0, 0.4954], ["Ga", 0.6667, 0.3333, 0.4954], ["Ga", 0.8333, 0.6667, 0.4954], ["Ga", 0.8333, 0.1667, 0.4954], ["N", 0.1667, 0.6667, 0.4815], ["N", 0.3333, 1.0, 0.4815], ["N", 0.1667, 0.1667, 0.4815], ["N", 0.3333, 0.5, 0.4815], ["N", 0.5, 0.8333, 0.4815], ["N", 0.5, 0.3333, 0.4815], ["N", 0.6667, 0.6667, 0.4815], ["N", 0.8333, 1.0, 0.4815], ["N", 0.6667, 0.1667, 0.4815], ["N", 0.8333, 0.5, 0.4815], ["N", 0.0, 0.8333, 0.4815], ["N", 1.0, 0.3333, 0.4815], ["Ga", 0.1667, 0.6667, 0.4391], ["Ga", 0.3333, 1.0, 0.4391], ["Ga", 0.1667, 0.1667, 0.4391], ["Ga", 0.3333, 0.5, 0.4391], ["Ga", 0.5, 0.8333, 0.4391], ["Ga", 0.5, 0.3333, 0.4391], ["Ga", 0.6667, 0.6667, 0.4391], ["Ga", 0.8333, 1.0, 0.4391], ["Ga", 0.6667, 0.1667, 0.4391], ["Ga", 0.8333, 0.5, 0.4391], ["Ga", 0.0, 0.8333, 0.4391], ["Ga", 1.0, 0.3333, 0.4391], ["N", 0.0, 0.5, 0.4252], ["N", 0.1667, 0.8333, 0.4252], ["N", 0.0, 0.0, 0.4252], ["N", 0.1667, 0.3333, 0.4252], ["N", 0.3333, 0.6667, 0.4252], ["N", 0.3333, 0.1667, 0.4252], ["N", 0.5, 0.5, 0.4252], ["N", 0.6667, 0.8333, 0.4252], ["N", 0.5, 0.0, 0.4252], ["N", 0.6667, 0.3333, 0.4252], ["N", 0.8333, 0.6667, 0.4252], ["N", 0.8333, 0.1667, 0.4252], ["Ga", 0.0, 0.5, 0.3828], ["Ga", 0.1667, 0.8333, 0.3828], ["Ga", 0.0, 0.0, 0.3828], ["Ga", 0.1667, 0.3333, 0.3828], ["Ga", 0.3333, 0.6667, 0.3828], ["Ga", 0.3333, 0.1667, 0.3828], ["Ga", 0.5, 0.5, 0.3828], ["Ga", 0.6667, 0.8333, 0.3828], ["Ga", 0.5, 0.0, 0.3828], ["Ga", 0.6667, 0.3333, 0.3828], ["Ga", 0.8333, 0.6667, 0.3828], ["Ga", 0.8333, 0.1667, 0.3828], ["N", 0.1667, 0.6667, 0.369], ["N", 0.3333, 1.0, 0.369], ["N", 0.1667, 0.1667, 0.369], ["N", 0.3333, 0.5, 0.369], ["N", 0.5, 0.8333, 0.369], ["N", 0.5, 0.3333, 0.369], ["N", 0.6667, 0.6667, 0.369], ["N", 0.8333, 1.0, 0.369], ["N", 0.6667, 0.1667, 0.369], ["N", 0.8333, 0.5, 0.369], ["N", 0.0, 0.8333, 0.369], ["N", 1.0, 0.3333, 0.369], ["H", 0.3333, 1.0, 0.3469], ["H", 0.1667, 0.1667, 0.3469], ["H", 0.3333, 0.5, 0.3469], ["H", 0.5, 0.8333, 0.3469], ["H", 0.6667, 0.6667, 0.3469], ["H", 0.6667, 0.1667, 0.3469], ["H", 0.8333, 0.5, 0.3469], ["H", 0.0, 0.8333, 0.3469], ["H", 1.0, 0.3333, 0.3469], ["Ga", 0.9949, 0.502, 0.0016], ["Ga", 0.1682, 0.8335, 0.0002], ["Ga", 0.0024, 0.9977, 0.0035], ["Ga", 0.1685, 0.337, 0.0001], ["Ga", 0.3349, 0.6665, 0.0002], ["Ga", 0.3354, 0.1688, 0.9985], ["Ga", 0.4987, 0.5007, 0.9989], ["Ga", 0.6677, 0.8299, 0.9974], ["Ga", 0.5001, 0.0002, 0.0019], ["Ga", 0.6641, 0.331, 0.0005], ["Ga", 0.8299, 0.6608, 0.9983], ["Ga", 0.8299, 0.1653, 0.9976], ["N", 0.1665, 0.6671, 0.0133], ["N", 0.332, 0.0016, 0.0141], ["N", 0.1691, 0.1697, 0.0135], ["N", 0.3324, 0.5005, 0.0145], ["N", 0.503, 0.8327, 0.0134], ["N", 0.4965, 0.3325, 0.0134], ["N", 0.6676, 0.6663, 0.0141], ["N", 0.8341, 0.0004, 0.0129], ["N", 0.6676, 0.1647, 0.0147], ["N", 0.8303, 0.499, 0.0153], ["N", 0.9987, 0.8273, 0.0137], ["N", 0.9979, 0.3332, 0.0127], ["Ga", 0.1669, 0.6668, 0.0562], ["Ga", 0.3331, 0.0007, 0.0564], ["Ga", 0.1682, 0.168, 0.0563], ["Ga", 0.3339, 0.5002, 0.0563], ["Ga", 0.5012, 0.833, 0.0559], ["Ga", 0.4995, 0.3335, 0.0558], ["Ga", 0.6671, 0.6668, 0.0557], ["Ga", 0.8321, 0.9999, 0.0557], ["Ga", 0.6675, 0.1669, 0.0564], ["Ga", 0.8326, 0.5003, 0.0567], ["Ga", 0.999, 0.8308, 0.0563], ["Ga", 0.9992, 0.3327, 0.0557], ["N", 0.0, 0.5, 0.0701], ["N", 0.1667, 0.8333, 0.0701], ["N", 0.0, 0.0, 0.0701], ["N", 0.1667, 0.3333, 0.0701], ["N", 0.3333, 0.6667, 0.0701], ["N", 0.3333, 0.1667, 0.0701], ["N", 0.5, 0.5, 0.0701], ["N", 0.6667, 0.8333, 0.0701], ["N", 0.5, 0.0, 0.0701], ["N", 0.6667, 0.3333, 0.0701], ["N", 0.8333, 0.6667, 0.0701], ["N", 0.8333, 0.1667, 0.0701], ["Ga", 0.0, 0.5, 0.1125], ["Ga", 0.1667, 0.8333, 0.1125], ["Ga", 0.0, 0.0, 0.1125], ["Ga", 0.1667, 0.3333, 0.1125], ["Ga", 0.3333, 0.6667, 0.1125], ["Ga", 0.3333, 0.1667, 0.1125], ["Ga", 0.5, 0.5, 0.1125], ["Ga", 0.6667, 0.8333, 0.1125], ["Ga", 0.5, 0.0, 0.1125], ["Ga", 0.6667, 0.3333, 0.1125], ["Ga", 0.8333, 0.6667, 0.1125], ["Ga", 0.8333, 0.1667, 0.1125], ["N", 0.1667, 0.6667, 0.1264], ["N", 0.3333, 1.0, 0.1264], ["N", 0.1667, 0.1667, 0.1264], ["N", 0.3333, 0.5, 0.1264], ["N", 0.5, 0.8333, 0.1264], ["N", 0.5, 0.3333, 0.1264], ["N", 0.6667, 0.6667, 0.1264], ["N", 0.8333, 1.0, 0.1264], ["N", 0.6667, 0.1667, 0.1264], ["N", 0.8333, 0.5, 0.1264], ["N", 0.0, 0.8333, 0.1264], ["N", 1.0, 0.3333, 0.1264], ["Ga", 0.1667, 0.6667, 0.1688], ["Ga", 0.3333, 1.0, 0.1688], ["Ga", 0.1667, 0.1667, 0.1688], ["Ga", 0.3333, 0.5, 0.1688], ["Ga", 0.5, 0.8333, 0.1688], ["Ga", 0.5, 0.3333, 0.1688], ["Ga", 0.6667, 0.6667, 0.1688], ["Ga", 0.8333, 1.0, 0.1688], ["Ga", 0.6667, 0.1667, 0.1688], ["Ga", 0.8333, 0.5, 0.1688], ["Ga", 0.0, 0.8333, 0.1688], ["Ga", 1.0, 0.3333, 0.1688], ["N", 0.0, 0.5, 0.1827], ["N", 0.1667, 0.8333, 0.1827], ["N", 0.0, 0.0, 0.1827], ["N", 0.1667, 0.3333, 0.1827], ["N", 0.3333, 0.6667, 0.1827], ["N", 0.3333, 0.1667, 0.1827], ["N", 0.5, 0.5, 0.1827], ["N", 0.6667, 0.8333, 0.1827], ["N", 0.5, 0.0, 0.1827], ["N", 0.6667, 0.3333, 0.1827], ["N", 0.8333, 0.6667, 0.1827], ["N", 0.8333, 0.1667, 0.1827], ["Ga", 0.0, 0.5, 0.2251], ["Ga", 0.1667, 0.8333, 0.2251], ["Ga", 0.0, 0.0, 0.2251], ["Ga", 0.1667, 0.3333, 0.2251], ["Ga", 0.3333, 0.6667, 0.2251], ["Ga", 0.3333, 0.1667, 0.2251], ["Ga", 0.5, 0.5, 0.2251], ["Ga", 0.6667, 0.8333, 0.2251], ["Ga", 0.5, 0.0, 0.2251], ["Ga", 0.6667, 0.3333, 0.2251], ["Ga", 0.8333, 0.6667, 0.2251], ["Ga", 0.8333, 0.1667, 0.2251], ["N", 0.1667, 0.6667, 0.239], ["N", 0.3333, 1.0, 0.239], ["N", 0.1667, 0.1667, 0.239], ["N", 0.3333, 0.5, 0.239], ["N", 0.5, 0.8333, 0.239], ["N", 0.5, 0.3333, 0.239], ["N", 0.6667, 0.6667, 0.239], ["N", 0.8333, 1.0, 0.239], ["N", 0.6667, 0.1667, 0.239], ["N", 0.8333, 0.5, 0.239], ["N", 0.0, 0.8333, 0.239], ["N", 1.0, 0.3333, 0.239], ["H", 0.3333, 1.0, 0.2611], ["H", 0.1667, 0.1667, 0.2611], ["H", 0.3333, 0.5, 0.2611], ["H", 0.5, 0.8333, 0.2611], ["H", 0.6667, 0.6667, 0.2611], ["H", 0.6667, 0.1667, 0.2611], ["H", 0.8333, 0.5, 0.2611], ["H", 0.0, 0.8333, 0.2611], ["H", 1.0, 0.3333, 0.2611], ["O", 0.5118, 0.6844, 0.6989], ["Sc", 0.2044, 0.3509, 0.8717], ["O", 0.9509, 0.0387, 0.8381], ["N", 0.2174, 0.1756, 0.8692], ["Sc", 0.6539, 0.8449, 0.895], ["N", 0.2372, 0.8257, 0.8055], ["O", 0.5018, 0.8848, 0.7987], ["O", 0.0786, 0.5445, 0.805], ["O", 0.3783, 0.1885, 0.6438], ["O", 0.2908, 0.7508, 0.7435], ["O", 0.4336, 0.6279, 0.7604], ["Sc", 0.6319, 0.3595, 0.7261], ["O", 0.1732, 0.3658, 0.9597], ["Si", 0.8076, 0.4736, 0.9465], ["Sc", 0.6526, 0.2589, 0.8161], ["O", 0.6599, 0.9521, 0.8581], ["Si", 0.2779, 0.7402, 0.8792], ["Sc", 0.6788, 0.0347, 0.6726], ["N", 0.042, 0.7783, 0.7662], ["O", 0.8387, 0.3648, 0.6983], ["O", 0.1041, 0.168, 0.7331], ["Sc", 0.1714, 0.8288, 0.7296], ["Sc", 0.6952, 0.6954, 0.6818], ["Sc", 0.1707, 0.6698, 0.6698], ["O", 0.7881, 0.1827, 0.8075], ["O", 0.5849, 0.6692, 0.864], ["Si", 0.5128, 0.3261, 0.6605], ["N", 0.0829, 0.2171, 0.792], ["Si", 0.0255, 0.0557, 0.806], ["O", 0.6679, 0.3619, 0.6467], ["O", 0.1353, 0.3368, 0.6468], ["O", 0.7004, 0.5286, 0.6995], ["O", 0.1154, 0.632, 0.8679], ["N", 0.6748, 0.3259, 0.9607], ["Si", 0.6637, 0.6506, 0.9481], ["Sc", 0.9632, 0.4272, 0.8784], ["N", 0.8001, 0.6217, 0.9566], ["O", 0.0244, 0.3237, 0.8474], ["N", 0.6261, 0.8323, 0.6535], ["Si", 0.8836, 0.635, 0.7707], ["O", 0.8611, 0.5007, 0.7517], ["Sc", 0.3682, 0.0279, 0.6708], ["O", 0.0409, 0.6873, 0.6973], ["N", 0.8356, 0.1597, 0.9552], ["N", 0.6555, 0.7052, 0.8065], ["O", 0.1363, 0.4288, 0.7588], ["Sc", 0.7576, 0.6497, 0.8391], ["O", 0.6969, 0.8783, 0.7555], ["O", 0.0799, 0.3708, 0.9029], ["O", 0.8023, 0.1865, 0.6428], ["Sc", 0.2695, 0.6377, 0.7809], ["O", 0.2811, 0.0027, 0.7582], ["O", 0.6373, 0.0011, 0.7186], ["Sc", 0.0272, 0.973, 0.8742], ["Sc", 0.4744, 0.5214, 0.7887], ["N", 0.1661, 0.0297, 0.8076], ["Sc", 0.4895, 0.789, 0.733], ["N", 0.3283, 0.6089, 0.6518], ["Si", 0.1651, 0.9936, 0.9479], ["O", 0.4414, 0.332, 0.7448], ["N", 0.614, 0.2262, 0.7684], ["O", 0.8805, 0.1236, 0.6883], ["O", 0.4915, 0.0042, 0.962], ["Sc", 0.6938, 0.0964, 0.7629], ["O", 0.3016, 0.8801, 0.8971], ["N", 0.8203, 0.4213, 0.9109], ["O", 0.187, 0.8647, 0.9588], ["Sc", 0.3384, 0.5197, 0.9362], ["O", 0.4598, 0.3297, 0.8084], ["O", 0.2068, 0.9909, 0.6996], ["Si", 0.4656, 0.7424, 0.6702], ["Sc", 0.643, 0.1565, 0.9384], ["Si", 0.0676, 0.2536, 0.757], ["Sc", 0.8665, 0.0216, 0.7225], ["Sc", 0.8255, 0.131, 0.8472], ["O", 0.0299, 0.0037, 0.6467], ["N", 0.6494, 0.4702, 0.8689], ["N", 0.3899, 0.4266, 0.8976], ["O", 0.9054, 0.9313, 0.7856], ["O", 0.5109, 0.4693, 0.6495], ["N", 0.7014, 0.8188, 0.9566], ["Si", 0.6803, 0.3447, 0.8852], ["Sc", 0.3297, 0.1686, 0.8349], ["O", 0.8441, 0.6893, 0.6511], ["O", 0.3034, 0.1445, 0.9568], ["N", 0.4645, 0.0842, 0.8301], ["N", 0.3869, 0.8179, 0.8511], ["O", 0.3627, 0.5707, 0.8146], ["Si", 0.7506, 0.7985, 0.7776], ["Sc", 0.2985, 0.2218, 0.7123], ["O", 0.651, 0.653, 0.9118], ["O", 0.9536, 0.781, 0.8529], ["O", 0.1508, 0.0097, 0.9135], ["O", 0.8643, 0.9646, 0.8989], ["Sc", 0.3698, 0.8422, 0.9364], ["N", 0.7541, 0.2806, 0.8598], ["Sc", 0.0585, 0.6856, 0.8278], ["O", 0.9955, 0.5112, 0.6474], ["Sc", 0.9987, 0.3487, 0.943], ["O", 0.3287, 0.6759, 0.9601], ["O", 0.334, 0.6684, 0.9029], ["O", 0.5194, 0.0298, 0.6473], ["Sc", 0.0224, 0.8739, 0.6736], ["O", 0.3085, 0.3746, 0.6897], ["O", 0.9642, 0.4997, 0.9604], ["Sc", 0.5253, 0.7566, 0.8304], ["Sc", 0.9713, 0.4231, 0.7319], ["Si", 0.398, 0.9119, 0.8203], ["O", 0.1878, 0.8449, 0.6485], ["Si", 0.5558, 0.5349, 0.886], ["Sc", 0.5107, 0.0229, 0.8755], ["O", 0.8597, 0.8555, 0.7002], ["N", 0.8988, 0.2162, 0.749], ["O", 0.3851, 0.8223, 0.6852], ["O", 0.8528, 0.5929, 0.8064], ["Sc", 0.3481, 0.2132, 0.9081], ["Sc", 0.8398, 0.519, 0.6733], ["Sc", 0.8667, 0.9968, 0.9427], ["Si", 0.243, 0.4485, 0.671], ["N", 0.5284, 0.2019, 0.899], ["Sc", 0.9514, 0.3062, 0.669], ["O", 0.766, 0.6758, 0.7596], ["Sc", 0.0016, 0.3434, 0.8038], ["Sc", 0.4218, 0.1951, 0.774], ["N", 0.4998, 0.5288, 0.9589], ["Si", 0.1742, 0.9105, 0.785], ["O", 0.5711, 0.9559, 0.9117], ["O", 0.0282, 0.9903, 0.9628], ["O", 0.1329, 0.4726, 0.6923], ["N", 0.487, 0.24, 0.693]]}, "structure_after_r2scan": {"lattice_angstrom": [[9.567, 5.524, 0.0], [-9.567, 5.524, 0.0], [0.0, 0.0, 46.153]], "sites_fractional": [["Ga", 0.9986, 0.5004, 0.6069], ["Ga", 0.169, 0.8353, 0.6079], ["Ga", 0.0016, 0.0004, 0.6088], ["Ga", 0.1632, 0.3305, 0.6068], ["Ga", 0.333, 0.6556, 0.6091], ["Ga", 0.3352, 0.169, 0.6049], ["Ga", 0.5031, 0.4958, 0.6092], ["Ga", 0.6599, 0.8332, 0.6118], ["Ga", 0.5013, 0.0028, 0.6074], ["Ga", 0.6693, 0.3336, 0.6065], ["Ga", 0.8347, 0.6713, 0.6097], ["Ga", 0.8293, 0.1665, 0.6045], ["N", 0.1702, 0.6658, 0.5951], ["N", 0.3333, 0.0, 0.5934], ["N", 0.1665, 0.1672, 0.5936], ["N", 0.3355, 0.4939, 0.5943], ["N", 0.4944, 0.8296, 0.595], ["N", 0.5038, 0.3352, 0.5925], ["N", 0.666, 0.6688, 0.5962], ["N", 0.8301, 0.9961, 0.5952], ["N", 0.6632, 0.1673, 0.5918], ["N", 0.8342, 0.5044, 0.5942], ["N", 0.001, 0.8321, 0.5942], ["N", 0.9996, 0.3349, 0.5929], ["Ga", 0.1679, 0.667, 0.5522], ["Ga", 0.3335, 0.9996, 0.5514], ["Ga", 0.1661, 0.1666, 0.5514], ["Ga", 0.3342, 0.4993, 0.5519], ["Ga", 0.4995, 0.8327, 0.5525], ["Ga", 0.501, 0.3345, 0.5511], ["Ga", 0.6667, 0.6674, 0.553], ["Ga", 0.8324, 0.998, 0.5524], ["Ga", 0.6655, 0.1668, 0.5506], ["Ga", 0.8334, 0.5012, 0.5518], ["Ga", 0.9999, 0.8328, 0.5521], ["Ga", 0.0002, 0.334, 0.551], ["N", 0.0, 0.5, 0.5378], ["N", 0.1667, 0.8333, 0.5378], ["N", 0.0, 0.0, 0.5378], ["N", 0.1667, 0.3333, 0.5378], ["N", 0.3333, 0.6667, 0.5378], ["N", 0.3333, 0.1667, 0.5378], ["N", 0.5, 0.5, 0.5378], ["N", 0.6667, 0.8333, 0.5378], ["N", 0.5, 0.0, 0.5378], ["N", 0.6667, 0.3333, 0.5378], ["N", 0.8333, 0.6667, 0.5378], ["N", 0.8333, 0.1667, 0.5378], ["Ga", 0.0, 0.5, 0.4954], ["Ga", 0.1667, 0.8333, 0.4954], ["Ga", 0.0, 0.0, 0.4954], ["Ga", 0.1667, 0.3333, 0.4954], ["Ga", 0.3333, 0.6667, 0.4954], ["Ga", 0.3333, 0.1667, 0.4954], ["Ga", 0.5, 0.5, 0.4954], ["Ga", 0.6667, 0.8333, 0.4954], ["Ga", 0.5, 0.0, 0.4954], ["Ga", 0.6667, 0.3333, 0.4954], ["Ga", 0.8333, 0.6667, 0.4954], ["Ga", 0.8333, 0.1667, 0.4954], ["N", 0.1667, 0.6667, 0.4815], ["N", 0.3333, 1.0, 0.4815], ["N", 0.1667, 0.1667, 0.4815], ["N", 0.3333, 0.5, 0.4815], ["N", 0.5, 0.8333, 0.4815], ["N", 0.5, 0.3333, 0.4815], ["N", 0.6667, 0.6667, 0.4815], ["N", 0.8333, 1.0, 0.4815], ["N", 0.6667, 0.1667, 0.4815], ["N", 0.8333, 0.5, 0.4815], ["N", 0.0, 0.8333, 0.4815], ["N", 1.0, 0.3333, 0.4815], ["Ga", 0.1667, 0.6667, 0.4391], ["Ga", 0.3333, 1.0, 0.4391], ["Ga", 0.1667, 0.1667, 0.4391], ["Ga", 0.3333, 0.5, 0.4391], ["Ga", 0.5, 0.8333, 0.4391], ["Ga", 0.5, 0.3333, 0.4391], ["Ga", 0.6667, 0.6667, 0.4391], ["Ga", 0.8333, 1.0, 0.4391], ["Ga", 0.6667, 0.1667, 0.4391], ["Ga", 0.8333, 0.5, 0.4391], ["Ga", 0.0, 0.8333, 0.4391], ["Ga", 1.0, 0.3333, 0.4391], ["N", 0.0, 0.5, 0.4252], ["N", 0.1667, 0.8333, 0.4252], ["N", 0.0, 0.0, 0.4252], ["N", 0.1667, 0.3333, 0.4252], ["N", 0.3333, 0.6667, 0.4252], ["N", 0.3333, 0.1667, 0.4252], ["N", 0.5, 0.5, 0.4252], ["N", 0.6667, 0.8333, 0.4252], ["N", 0.5, 0.0, 0.4252], ["N", 0.6667, 0.3333, 0.4252], ["N", 0.8333, 0.6667, 0.4252], ["N", 0.8333, 0.1667, 0.4252], ["Ga", 0.0, 0.5, 0.3828], ["Ga", 0.1667, 0.8333, 0.3828], ["Ga", 0.0, 0.0, 0.3828], ["Ga", 0.1667, 0.3333, 0.3828], ["Ga", 0.3333, 0.6667, 0.3828], ["Ga", 0.3333, 0.1667, 0.3828], ["Ga", 0.5, 0.5, 0.3828], ["Ga", 0.6667, 0.8333, 0.3828], ["Ga", 0.5, 0.0, 0.3828], ["Ga", 0.6667, 0.3333, 0.3828], ["Ga", 0.8333, 0.6667, 0.3828], ["Ga", 0.8333, 0.1667, 0.3828], ["N", 0.1667, 0.6667, 0.369], ["N", 0.3333, 1.0, 0.369], ["N", 0.1667, 0.1667, 0.369], ["N", 0.3333, 0.5, 0.369], ["N", 0.5, 0.8333, 0.369], ["N", 0.5, 0.3333, 0.369], ["N", 0.6667, 0.6667, 0.369], ["N", 0.8333, 1.0, 0.369], ["N", 0.6667, 0.1667, 0.369], ["N", 0.8333, 0.5, 0.369], ["N", 0.0, 0.8333, 0.369], ["N", 1.0, 0.3333, 0.369], ["H", 0.3333, 1.0, 0.3469], ["H", 0.1667, 0.1667, 0.3469], ["H", 0.3333, 0.5, 0.3469], ["H", 0.5, 0.8333, 0.3469], ["H", 0.6667, 0.6667, 0.3469], ["H", 0.6667, 0.1667, 0.3469], ["H", 0.8333, 0.5, 0.3469], ["H", 0.0, 0.8333, 0.3469], ["H", 1.0, 0.3333, 0.3469], ["Ga", 0.9958, 0.5033, 0.002], ["Ga", 0.1686, 0.8344, 0.0002], ["Ga", 0.0031, 0.9985, 0.0037], ["Ga", 0.1696, 0.3385, 0.0002], ["Ga", 0.3358, 0.668, 0.0001], ["Ga", 0.3356, 0.1694, 0.9986], ["Ga", 0.4995, 0.502, 0.9991], ["Ga", 0.6688, 0.8306, 0.9975], ["Ga", 0.5003, 0.0012, 0.0019], ["Ga", 0.6649, 0.332, 0.0006], ["Ga", 0.8302, 0.6611, 0.9986], ["Ga", 0.8311, 0.1661, 0.9977], ["N", 0.1676, 0.6685, 0.0134], ["N", 0.3323, 0.0024, 0.0141], ["N", 0.1697, 0.1707, 0.0135], ["N", 0.3335, 0.5021, 0.0145], ["N", 0.5038, 0.8341, 0.0134], ["N", 0.497, 0.3331, 0.0134], ["N", 0.6687, 0.6673, 0.0143], ["N", 0.835, 0.0009, 0.013], ["N", 0.6681, 0.1655, 0.0146], ["N", 0.8311, 0.5001, 0.0155], ["N", 0.9993, 0.8281, 0.0138], ["N", 0.999, 0.3347, 0.0129], ["Ga", 0.1671, 0.6671, 0.0562], ["Ga", 0.3333, 0.0009, 0.0563], ["Ga", 0.1684, 0.1683, 0.0562], ["Ga", 0.334, 0.5005, 0.0563], ["Ga", 0.5013, 0.8332, 0.0558], ["Ga", 0.4994, 0.3335, 0.0558], ["Ga", 0.6672, 0.6669, 0.0558], ["Ga", 0.8321, 0.9999, 0.0557], ["Ga", 0.6676, 0.1669, 0.0563], ["Ga", 0.8325, 0.5004, 0.0568], ["Ga", 0.9991, 0.8308, 0.0563], ["Ga", 0.9993, 0.3328, 0.0557], ["N", 0.0, 0.5, 0.0701], ["N", 0.1667, 0.8333, 0.0701], ["N", 0.0, 0.0, 0.0701], ["N", 0.1667, 0.3333, 0.0701], ["N", 0.3333, 0.6667, 0.0701], ["N", 0.3333, 0.1667, 0.0701], ["N", 0.5, 0.5, 0.0701], ["N", 0.6667, 0.8333, 0.0701], ["N", 0.5, 0.0, 0.0701], ["N", 0.6667, 0.3333, 0.0701], ["N", 0.8333, 0.6667, 0.0701], ["N", 0.8333, 0.1667, 0.0701], ["Ga", 0.0, 0.5, 0.1125], ["Ga", 0.1667, 0.8333, 0.1125], ["Ga", 0.0, 0.0, 0.1125], ["Ga", 0.1667, 0.3333, 0.1125], ["Ga", 0.3333, 0.6667, 0.1125], ["Ga", 0.3333, 0.1667, 0.1125], ["Ga", 0.5, 0.5, 0.1125], ["Ga", 0.6667, 0.8333, 0.1125], ["Ga", 0.5, 0.0, 0.1125], ["Ga", 0.6667, 0.3333, 0.1125], ["Ga", 0.8333, 0.6667, 0.1125], ["Ga", 0.8333, 0.1667, 0.1125], ["N", 0.1667, 0.6667, 0.1264], ["N", 0.3333, 1.0, 0.1264], ["N", 0.1667, 0.1667, 0.1264], ["N", 0.3333, 0.5, 0.1264], ["N", 0.5, 0.8333, 0.1264], ["N", 0.5, 0.3333, 0.1264], ["N", 0.6667, 0.6667, 0.1264], ["N", 0.8333, 1.0, 0.1264], ["N", 0.6667, 0.1667, 0.1264], ["N", 0.8333, 0.5, 0.1264], ["N", 0.0, 0.8333, 0.1264], ["N", 1.0, 0.3333, 0.1264], ["Ga", 0.1667, 0.6667, 0.1688], ["Ga", 0.3333, 1.0, 0.1688], ["Ga", 0.1667, 0.1667, 0.1688], ["Ga", 0.3333, 0.5, 0.1688], ["Ga", 0.5, 0.8333, 0.1688], ["Ga", 0.5, 0.3333, 0.1688], ["Ga", 0.6667, 0.6667, 0.1688], ["Ga", 0.8333, 1.0, 0.1688], ["Ga", 0.6667, 0.1667, 0.1688], ["Ga", 0.8333, 0.5, 0.1688], ["Ga", 0.0, 0.8333, 0.1688], ["Ga", 1.0, 0.3333, 0.1688], ["N", 0.0, 0.5, 0.1827], ["N", 0.1667, 0.8333, 0.1827], ["N", 0.0, 0.0, 0.1827], ["N", 0.1667, 0.3333, 0.1827], ["N", 0.3333, 0.6667, 0.1827], ["N", 0.3333, 0.1667, 0.1827], ["N", 0.5, 0.5, 0.1827], ["N", 0.6667, 0.8333, 0.1827], ["N", 0.5, 0.0, 0.1827], ["N", 0.6667, 0.3333, 0.1827], ["N", 0.8333, 0.6667, 0.1827], ["N", 0.8333, 0.1667, 0.1827], ["Ga", 0.0, 0.5, 0.2251], ["Ga", 0.1667, 0.8333, 0.2251], ["Ga", 0.0, 0.0, 0.2251], ["Ga", 0.1667, 0.3333, 0.2251], ["Ga", 0.3333, 0.6667, 0.2251], ["Ga", 0.3333, 0.1667, 0.2251], ["Ga", 0.5, 0.5, 0.2251], ["Ga", 0.6667, 0.8333, 0.2251], ["Ga", 0.5, 0.0, 0.2251], ["Ga", 0.6667, 0.3333, 0.2251], ["Ga", 0.8333, 0.6667, 0.2251], ["Ga", 0.8333, 0.1667, 0.2251], ["N", 0.1667, 0.6667, 0.239], ["N", 0.3333, 1.0, 0.239], ["N", 0.1667, 0.1667, 0.239], ["N", 0.3333, 0.5, 0.239], ["N", 0.5, 0.8333, 0.239], ["N", 0.5, 0.3333, 0.239], ["N", 0.6667, 0.6667, 0.239], ["N", 0.8333, 1.0, 0.239], ["N", 0.6667, 0.1667, 0.239], ["N", 0.8333, 0.5, 0.239], ["N", 0.0, 0.8333, 0.239], ["N", 1.0, 0.3333, 0.239], ["H", 0.3333, 1.0, 0.2611], ["H", 0.1667, 0.1667, 0.2611], ["H", 0.3333, 0.5, 0.2611], ["H", 0.5, 0.8333, 0.2611], ["H", 0.6667, 0.6667, 0.2611], ["H", 0.6667, 0.1667, 0.2611], ["H", 0.8333, 0.5, 0.2611], ["H", 0.0, 0.8333, 0.2611], ["H", 1.0, 0.3333, 0.2611], ["O", 0.508, 0.678, 0.6982], ["Sc", 0.208, 0.3532, 0.8722], ["O", 0.9535, 0.0372, 0.8388], ["N", 0.2195, 0.1771, 0.8697], ["Sc", 0.6549, 0.8446, 0.8952], ["N", 0.2487, 0.8277, 0.8048], ["O", 0.5231, 0.9042, 0.8], ["O", 0.0821, 0.5454, 0.8062], ["O", 0.3793, 0.1882, 0.6439], ["O", 0.2954, 0.751, 0.7438], ["O", 0.4315, 0.6217, 0.7607], ["Sc", 0.634, 0.3584, 0.7253], ["O", 0.1753, 0.3701, 0.96], ["Si", 0.8111, 0.4762, 0.9468], ["Sc", 0.6544, 0.2643, 0.818], ["O", 0.6635, 0.9518, 0.8586], ["Si", 0.2838, 0.7434, 0.8791], ["Sc", 0.6837, 0.0321, 0.6712], ["N", 0.0461, 0.7736, 0.7673], ["O", 0.8365, 0.3627, 0.6988], ["O", 0.1146, 0.1729, 0.7342], ["Sc", 0.1742, 0.8269, 0.7298], ["Sc", 0.6919, 0.6901, 0.6812], ["Sc", 0.1709, 0.6689, 0.6699], ["O", 0.7933, 0.1861, 0.8095], ["O", 0.5881, 0.6691, 0.8641], ["Si", 0.5149, 0.3251, 0.6605], ["N", 0.0862, 0.215, 0.7933], ["Si", 0.0283, 0.0527, 0.8068], ["O", 0.6701, 0.361, 0.6468], ["O", 0.1357, 0.3362, 0.6467], ["O", 0.7007, 0.5266, 0.6995], ["O", 0.1211, 0.6347, 0.868], ["N", 0.6783, 0.3287, 0.961], ["Si", 0.6656, 0.6521, 0.9484], ["Sc", 0.9689, 0.4302, 0.8787], ["N", 0.8018, 0.6232, 0.957], ["O", 0.0281, 0.3244, 0.8484], ["N", 0.6243, 0.828, 0.6529], ["Si", 0.8864, 0.6318, 0.7715], ["O", 0.8629, 0.4968, 0.7527], ["Sc", 0.3681, 0.0257, 0.6706], ["O", 0.0411, 0.6885, 0.6972], ["N", 0.8385, 0.1613, 0.9555], ["N", 0.6576, 0.7031, 0.807], ["O", 0.1294, 0.4228, 0.7603], ["Sc", 0.7622, 0.6504, 0.8396], ["O", 0.6938, 0.8735, 0.757], ["O", 0.083, 0.3738, 0.9035], ["O", 0.8056, 0.1883, 0.6424], ["Sc", 0.2665, 0.6326, 0.7806], ["O", 0.2818, 0.0021, 0.7581], ["O", 0.6422, 0.9797, 0.7146], ["Sc", 0.0289, 0.9724, 0.8747], ["Sc", 0.4752, 0.5201, 0.7896], ["N", 0.1675, 0.0242, 0.8087], ["Sc", 0.4908, 0.7824, 0.7329], ["N", 0.3274, 0.6075, 0.6516], ["Si", 0.1649, 0.9939, 0.9479], ["O", 0.4489, 0.3293, 0.7447], ["N", 0.6169, 0.2186, 0.771], ["O", 0.8848, 0.1266, 0.6883], ["O", 0.4933, 0.0068, 0.9621], ["Sc", 0.6962, 0.0882, 0.7705], ["O", 0.3061, 0.8825, 0.8971], ["N", 0.8245, 0.4218, 0.9116], ["O", 0.1873, 0.8655, 0.9589], ["Sc", 0.3416, 0.5228, 0.9364], ["O", 0.4651, 0.3293, 0.8087], ["O", 0.2083, 0.9896, 0.6997], ["Si", 0.4647, 0.741, 0.6701], ["Sc", 0.645, 0.1594, 0.9386], ["Si", 0.0661, 0.2465, 0.7581], ["Sc", 0.8473, 0.0132, 0.7222], ["Sc", 0.8308, 0.1309, 0.8487], ["O", 0.0287, 0.0019, 0.6469], ["N", 0.6545, 0.4712, 0.8696], ["N", 0.3933, 0.427, 0.8979], ["O", 0.9068, 0.9296, 0.7865], ["O", 0.5157, 0.47, 0.6495], ["N", 0.7033, 0.8203, 0.9569], ["Si", 0.6837, 0.3456, 0.8862], ["Sc", 0.331, 0.1698, 0.8351], ["O", 0.8443, 0.6877, 0.651], ["O", 0.3034, 0.1446, 0.957], ["N", 0.4669, 0.0876, 0.8314], ["N", 0.3928, 0.8209, 0.8511], ["O", 0.3651, 0.573, 0.8151], ["Si", 0.7535, 0.7962, 0.7782], ["Sc", 0.2992, 0.2205, 0.7127], ["O", 0.6514, 0.6538, 0.9122], ["O", 0.9574, 0.7808, 0.8532], ["O", 0.1499, 0.0088, 0.9138], ["O", 0.8655, 0.9664, 0.899], ["Sc", 0.3738, 0.8454, 0.9363], ["N", 0.7553, 0.2774, 0.8614], ["Sc", 0.0658, 0.6912, 0.8277], ["O", 0.9964, 0.5116, 0.6474], ["Sc", 0.9999, 0.3514, 0.9432], ["O", 0.3323, 0.6792, 0.9602], ["O", 0.3404, 0.6717, 0.9027], ["O", 0.5192, 0.0266, 0.647], ["Sc", 0.0205, 0.8735, 0.6745], ["O", 0.3102, 0.373, 0.6893], ["O", 0.9668, 0.5018, 0.9611], ["Sc", 0.5314, 0.7597, 0.8309], ["Sc", 0.9631, 0.4083, 0.7331], ["Si", 0.4067, 0.9173, 0.8206], ["O", 0.188, 0.8442, 0.6483], ["Si", 0.5591, 0.5353, 0.8863], ["Sc", 0.5169, 0.0278, 0.8758], ["O", 0.8543, 0.8508, 0.6999], ["N", 0.895, 0.2035, 0.7503], ["O", 0.3823, 0.8192, 0.6849], ["O", 0.8551, 0.5902, 0.8071], ["Sc", 0.35, 0.2139, 0.9085], ["Sc", 0.8424, 0.5194, 0.6737], ["Sc", 0.8681, 0.9982, 0.9425], ["Si", 0.2436, 0.4473, 0.6711], ["N", 0.5311, 0.204, 0.9001], ["Sc", 0.953, 0.3063, 0.6692], ["O", 0.7708, 0.675, 0.7604], ["Sc", 0.007, 0.3442, 0.805], ["Sc", 0.426, 0.1931, 0.7743], ["N", 0.5022, 0.53, 0.9592], ["Si", 0.1791, 0.9095, 0.7853], ["O", 0.5765, 0.9596, 0.9121], ["O", 0.0282, 0.9911, 0.963], ["O", 0.1335, 0.4708, 0.6924], ["N", 0.4895, 0.238, 0.6927]]}, "definitions": "The barrier for holes is the channel's valence edge less the insulator's, and that for electrons is the insulator's conduction edge less the channel's. By our own rule, the glass's valence edge passes over one filled level for every 20 anions, which in oxides usually puts it 0.2 to 0.7 eV under the highest, and with nitrogen can put it further. Its conduction edge passes over up to as many empty levels that are spread over fewer than ten atoms.", "run_times": ["r²SCAN and HSE06 on the channel's crystal (4 atoms): 11 s on 16 vCPUs (Intel Xeon).", "melt, quench and vibrations of the glass with PET-MAD, 6 runs (112 atoms): 2,162 to 3,816 s each on 4 vCPUs (AMD EPYC).", "r²SCAN relaxation of the glass in the DFT code, 6 runs (112 atoms): 128 to 988 s each on 16 vCPUs (AMD EPYC, Intel Xeon).", "levels of the glass in the DFT code, once with HSE06 and twice with dielectric-dependent PBE0, 6 runs (112 atoms): 221 to 437 s each on 16 vCPUs (AMD EPYC).", "melt and quench of the insulator on the channel with PET-MAD, 10 runs (298 atoms): 1,197 to 2,655 s each on 16 vCPUs (AMD EPYC, Intel Xeon).", "r²SCAN relaxation of the stack in the DFT code, 10 runs (388 atoms): 313 to 947 s each on 16 vCPUs (AMD EPYC, Intel Xeon)."]}